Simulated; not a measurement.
{"formula": "MgMn6O12", "space_group": "Cc", "property": "electric field gradients and quadrupole couplings", "method": {"name": "r²SCAN+U (U = 1.7 eV on Mn)", "program": "dft", "known_error": "In our tests on 74 crystals, none a known magnet or with a U, 83 quadrupole couplings lay typically 10% from the measured ones, but small ones can be far off, and in four salts with nearly degenerate d orbitals Fe's Mössbauer splittings were mostly 1.6 to 3 times too large."}, "notes": ["The gradients are for atoms at rest. Vzz is the tensor's principal value of largest size. A coupling is the size of eQVzz/h, for the isotope's tabulated quadrupole moment Q (Stone, IAEA, INDC(NDS)-0833, 2021). A site's number counts its element's sites in the structure's order.", "The gradients are those of the magnetic state, whose order, uneven filling of the orbitals or slight distortion can give a site a gradient or an asymmetry that the structure's symmetry forbids. Where it makes a site's atoms differ, the largest is given. An NQR line leaves out the hyperfine field of that order, which would split it.", "The remaining notes are on the crystal's structure and ground state.", "In our tests on oxides, the gap in r²SCAN with a U missed measured ones by 0.5 eV on average, and was about as often too wide as too narrow.", "r²SCAN+U can choose the wrong magnetic order, or give one to a crystal that really has none."], "caution": "Some of these results are doubtful; see the notes after them.", "structure": {"cell": {"a": 9.745, "b": 5.67, "c": 14.284, "beta": 94.14}, "sites": [["Mg", "4a", 0.0007, 0.126, -0.0002], ["Mn", "4a", 0.0156, 0.1245, 0.3042], ["Mn", "4a", 0.0213, 0.3743, 0.8013], ["Mn", "4a", 0.2333, 0.3751, 0.4717], ["Mn", "4a", 0.2669, 0.1246, 0.9741], ["Mn", "4a", 0.2697, 0.1236, 0.6544], ["Mn", "4a", 0.2697, 0.373, 0.1544], ["O", "4a", 0.1045, 0.3735, 0.3725], ["O", "4a", 0.1063, 0.1251, 0.8785], ["O", "4a", 0.1544, 0.1114, 0.5348], ["O", "4a", 0.1542, 0.3607, 0.0352], ["O", "4a", 0.1753, 0.1246, 0.204], ["O", "4a", 0.1766, 0.3752, 0.7032], ["O", "4a", 0.3521, 0.1418, 0.4292], ["O", "4a", 0.3545, 0.3751, 0.5874], ["O", "4a", 0.3531, 0.3909, 0.9297], ["O", "4a", 0.3641, 0.1245, 0.091], ["O", "4a", 0.4127, 0.1241, 0.7478], ["O", "4a", 0.4149, 0.3738, 0.2466]], "relaxed_in": "r²SCAN+U (U = 1.7 eV on Mn)", "starting_structure": "a calculated one from the Materials Project"}, "values": {"sites": {"Mg": {"Vzz_1e21_V_per_m2": -1.68, "asymmetry": 0.04, "isotope": "25Mg", "quadrupole_coupling_size_MHz": 8.1, "highest_NQR_line_MHz": 2.43}, "Mn1": {"Vzz_1e21_V_per_m2": 1.19, "asymmetry": 0.55, "Vzz_axis": "at 67° to its shortest bond (to O)", "isotope": "55Mn", "quadrupole_coupling_size_MHz": 9.48, "highest_NQR_line_MHz": 2.7}, "Mn2": {"Vzz_1e21_V_per_m2": 1.75, "asymmetry": 0.85, "Vzz_axis": "at 61° to its shortest bond (to O)", "isotope": "55Mn", "quadrupole_coupling_size_MHz": 13.9, "highest_NQR_line_MHz": 3.78}, "Mn3": {"Vzz_1e21_V_per_m2": -1.51, "asymmetry": 0.7, "Vzz_axis": "towards a neighbouring O", "isotope": "55Mn", "quadrupole_coupling_size_MHz": 12.1, "highest_NQR_line_MHz": 3.35}, "Mn4": {"Vzz_1e21_V_per_m2": -1.51, "asymmetry": 0.29, "Vzz_axis": "at 32° to its shortest bond (to O)", "isotope": "55Mn", "quadrupole_coupling_size_MHz": 12.1, "highest_NQR_line_MHz": 3.57}, "Mn5": {"Vzz_1e21_V_per_m2": 1.66, "asymmetry": 0.7, "Vzz_axis": "towards a neighbouring O", "isotope": "55Mn", "quadrupole_coupling_size_MHz": 13.2, "highest_NQR_line_MHz": 3.68}, "Mn6": {"Vzz_1e21_V_per_m2": 1.67, "asymmetry": 0.67, "Vzz_axis": "towards a neighbouring O", "isotope": "55Mn", "quadrupole_coupling_size_MHz": 13.3, "highest_NQR_line_MHz": 3.73}, "O1": {"Vzz_1e21_V_per_m2": -8.03, "asymmetry": 0.69, "isotope": "17O", "quadrupole_coupling_size_MHz": 4.97, "highest_NQR_line_MHz": 1.38}, "O2": {"Vzz_1e21_V_per_m2": -6.07, "asymmetry": 0.89, "isotope": "17O", "quadrupole_coupling_size_MHz": 3.76, "highest_NQR_line_MHz": 1.01}, "O3": {"Vzz_1e21_V_per_m2": -2.65, "asymmetry": 0.18, "isotope": "17O", "quadrupole_coupling_size_MHz": 1.64, "highest_NQR_line_MHz": 0.489}, "O4": {"Vzz_1e21_V_per_m2": -2.57, "asymmetry": 0.33, "isotope": "17O", "quadrupole_coupling_size_MHz": 1.59, "highest_NQR_line_MHz": 0.468}, "O5": {"Vzz_1e21_V_per_m2": -10.1, "asymmetry": 0.09, "isotope": "17O", "quadrupole_coupling_size_MHz": 6.23, "highest_NQR_line_MHz": 1.87}, "O6": {"Vzz_1e21_V_per_m2": -9.19, "asymmetry": 0.25, "isotope": "17O", "quadrupole_coupling_size_MHz": 5.69, "highest_NQR_line_MHz": 1.69}, "O7": {"Vzz_1e21_V_per_m2": -9.0, "asymmetry": 0.33, "isotope": "17O", "quadrupole_coupling_size_MHz": 5.57, "highest_NQR_line_MHz": 1.64}, "O8": {"Vzz_1e21_V_per_m2": 2.55, "asymmetry": 1.0, "isotope": "17O", "quadrupole_coupling_size_MHz": 1.58, "highest_NQR_line_MHz": 0.418}, "O9": {"Vzz_1e21_V_per_m2": -8.61, "asymmetry": 0.36, "isotope": "17O", "quadrupole_coupling_size_MHz": 5.33, "highest_NQR_line_MHz": 1.56}, "O10": {"Vzz_1e21_V_per_m2": 4.46, "asymmetry": 0.86, "isotope": "17O", "quadrupole_coupling_size_MHz": 2.76, "highest_NQR_line_MHz": 0.747}, "O11": {"Vzz_1e21_V_per_m2": -8.69, "asymmetry": 0.66, "isotope": "17O", "quadrupole_coupling_size_MHz": 5.38, "highest_NQR_line_MHz": 1.5}, "O12": {"Vzz_1e21_V_per_m2": -8.78, "asymmetry": 0.65, "isotope": "17O", "quadrupole_coupling_size_MHz": 5.43, "highest_NQR_line_MHz": 1.52}}}, "ground_state": {"method": "r²SCAN+U", "program": "dft", "energy_above_hull_meV_per_atom": 25, "magnetic_order": "antiferromagnetic"}, "notes_on_the_results": {"notes": ["By Löwdin's projections, Mn2's d orbitals hold 5.02 electrons, and dxy + dx²−y² − (dxz + dyz)/2 − dz² is +0.19, with z along the axis of Vzz; Mn5's d orbitals hold 4.96 electrons, and dxy + dx²−y² − (dxz + dyz)/2 − dz² is +0.02, with z along the axis of Vzz; Mn6's d orbitals hold 4.96 electrons, and dxy + dx²−y² − (dxz + dyz)/2 − dz² is +0.02, with z along the axis of Vzz. These counts move charge from anions to cations, so they compare only between sites with like neighbours, and to about 0.03 electron. A positive imbalance makes Vzz more positive, but uneven p orbitals, which aren't counted, often outweigh it.", "Where the asymmetry is near 1, Vzz's sign and axis say little.", "The remaining notes are on the crystal's structure and ground state.", "The electrons with a U may settle in several states, and this is the lowest that a search found in this cell."]}, "run_times": {"this_property": ["r²SCAN+U single point with electric field gradients (38 atoms, 128 k-points, spin-polarised): 3.9 min on 16 vCPUs (AMD EPYC).", "r²SCAN+U single point (38 atoms, 128 k-points, spin-polarised): 4.3 min on 16 vCPUs (AMD EPYC).", "Together these used 2.2 vCPU-hours."]}}